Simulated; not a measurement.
{"formula": "Tl2LaYS4", "space_group": "P2/m", "property": "effective masses", "method": {"name": "r²SCAN+rVV10 without spin–orbit coupling or phonons, as the bare bands' conductivity masses, averaged over each edge's carriers at 300 K", "program": "The DFT code and BoltzTraP2 26.3.1", "known_error": "In our tests against HSE06 with spin–orbit coupling, r²SCAN's mean masses were 8% off for the electrons of 12 semiconductors and 13% off for the holes of nine, which were mostly too light."}, "notes": ["A carrier's mass is the harmonic mean over directions.", "The distance to the next band is the least at one k-point, among the states within 0.1 eV of the edge.", "Spin–orbit coupling on its heavy atoms can change the masses markedly.", "Coordinates of k are in the reciprocal axes of the conventional cell.", "The remaining notes are on the crystal's structure and ground state.", "The gap in r²SCAN+rVV10 is typically 20 to 30% too narrow, by our tests.", "With spin–orbit coupling a gap in r²SCAN+rVV10 is usually too narrow, so it needn't be nearer the real one than the gap without."], "structure": {"cell": {"a": 7.15, "b": 4.121, "c": 7.783, "beta": 107.75}, "sites": [["Tl", "1a", 0, 0, 0], ["Tl", "1e", 0.5, 0.5, 0], ["La", "1f", 0, 0.5, 0.5], ["Y", "1g", 0.5, 0, 0.5], ["S", "2m", 0.2476, 0, 0.7063], ["S", "2n", 0.2771, 0.5, 0.298]], "relaxed_in": "r²SCAN+rVV10", "starting_structure": "a calculated one from the Alexandria database"}, "values": {"electron_mass_mₑ": 1.2, "electron_masses_by_direction_mₑ": {"at 4° from [101]": 0.81, "along b": 1.4, "at 9° from [10−1]": 1.6}, "electron_density_of_states_mass_mₑ": 1.8, "effective_density_of_conduction_states_at_300_K_per_cm3": 6e+19, "conduction_bottom_at": "zone-boundary point k = (0.5, 0.5, −0.5)", "distance_to_the_next_conduction_band_eV": 0.0, "hole_mass_mₑ": 0.41, "hole_masses_by_direction_mₑ": {"normal to the ab plane": 0.25, "along b": 0.61, "along a": 0.61}, "hole_density_of_states_mass_mₑ": 0.44, "effective_density_of_valence_states_at_300_K_per_cm3": 7.2e+18, "valence_top_at": "zone-boundary point k = (0, 0, 0.5)", "distance_to_the_next_valence_band_eV": 0.6}, "ground_state": {"method": "r²SCAN+rVV10", "program": "dft", "energy_above_hull_meV_per_atom": 17, "magnetic_order": "none"}, "run_times": {"this_property": ["r²SCAN+rVV10 single point with band energies, 5 runs (8 atoms, 48 k-points): from 8 s (bands at 257 k-points) to 17 s (bands at 320 k-points) on 16 vCPUs (Intel Xeon), summing to 54 s.", "r²SCAN+rVV10 single point with band energies (8 atoms, 48 k-points, bands at 1 k-point): 10 s on 4 vCPUs (Intel Xeon).", "BoltzTraP2, band interpolation and Boltzmann transport (8 atoms, 5 bands, 573 irreducible k-points): 5 s on 4 vCPUs (AMD EPYC).", "Together these used 15 vCPU-minutes."]}}